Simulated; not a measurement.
{"formula": "K3NaCr2O8", "space_group": "P-3m1", "property": "Bader charges", "method": {"name": "r²SCAN, with Bader's analysis of the density", "program": "our DFT code", "known_error": "In our tests on over 100 crystals, our DFT code's and VASP's mean charges of an element differed by 0.01 e in the median, and by about 0.3 e at most, in perchlorates, where our DFT code's match a calculation with all the electrons."}, "notes": ["Sites are numbered by element in the order of the structure's list, and are given only where an element's atoms differ by 0.05 e or more.", "A Bader charge is not an oxidation state: in a salt it's usually smaller, and in an alloy it also counts how the atoms share the space.", "Our own script averages the atoms' charges, and gives any maximum of the density on a bond between two like atoms of a non-metal or metalloid to those atoms.", "The remaining notes are on the crystal's structure and ground state.", "In a chromate or an alkali metal's vanadate, the gap in r²SCAN can be too wide, as four were by 15 to 23% in our tests."], "structure": {"cell": {"a": 5.814, "c": 7.478}, "sites": [["K", "1a", 0, 0, 0], ["K", "2d", "1/3", "2/3", 0.3386], ["Na", "1b", 0, 0, 0.5], ["Cr", "2d", "1/3", "2/3", 0.7762], ["O", "2d", "1/3", "2/3", 0.9928], ["O", "6i", 0.1802, 0.8198, 0.6983]], "relaxed_in": "r²SCAN", "starting_structure": "a measured one from the Crystallography Open Database"}, "values": {"mean_charges_e": {"K": 0.88, "Na": 0.89, "Cr": 2.17, "O": -0.98}, "charges_of_unlike_sites_e": {"O1": -0.92, "O2": -1.01}, "mean_basin_volumes_Å3": {"K": 19.2, "Na": 7.9, "Cr": 7.1, "O": 17.4}}, "ground_state": {"method": "r²SCAN", "program": "our DFT code", "energy_above_hull_meV_per_atom": 0, "magnetic_order": "none"}, "run_times": {"this_property": ["Our DFT code, r²SCAN single point with Bader charges (14 atoms, 240 k-points): 9 s on 4 vCPUs (AMD EPYC)."]}}